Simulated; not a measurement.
{"step": "Sc(MeCp)3* + H* → Sc(MeCp)2* + MeCpH*", "covered_by": "H*, 14 in the cell, or 6.9 a nm²", "abbreviations": {"MeCpH": "1-methylcyclopentadiene, C6H8", "MeCp": "methylcyclopentadienyl, C6H7"}, "face": "Al₃Sc(111)", "about": "Part of a network of reactions for the thermal atomic layer deposition of Al3Sc on itself. The slab was cut from the crystal at rev-vdW-DF2's lattice (a = 4.094 Å), and is 7.3 Å thick, with its lowest 50% of atoms held and Al and Sc outermost. In rev-vdW-DF2 it had the lowest surface energy of 9 endings of 5 low-index faces that aren't polar, each in its smallest cell, at chemical potentials midway between those of the film's equilibria with its two neighbouring solids. In rev-vdW-DF2's tests of this slab with Cl, CO and an adatom, a finer k-mesh than the energies' moved an energy of adsorption by up to 0.03 eV (2.3%), a wider cell (where the site was the same) by 0.04 eV (2.8%), and more held layers by 0.11 eV (7.6%), where the percentages are of those energies' mean size.", "method": "Plane-wave PAW DFT in our DFT code. rev-vdW-DF2 made the structures and vibrations, from starts that learned potentials proposed, and r²SCAN+rVV10, optB88-vdW and RPBE are single points on those structures. optB88-vdW is close kin to rev-vdW-DF2, so their agreement shows little. RPBE has no dispersion, so it binds large fragments too weakly, to the slab and to each other. A star marks what is adsorbed. Energies are electronic, with no zero-point energy unless they say so. PET-MAD ran with D3 dispersion. The slab is Al84Sc28, with its lowest 56 atoms held, in a cell of 2.03 nm² by 30 Å, with a dipole correction. Its k-mesh is 2×2 shifted for structures and 2×2 shifted for energies, which are extrapolated from a Gaussian smearing of 0.2 eV. Each energy had a search for lower electronic states. rev-vdW-DF2's also tested for a magnet, and the other methods have spin only where it found one. In a bond or a structure the slab's atoms are marked (s) and the layer's (l), and z is from the slab's highest atom under the layer alone. Atoms count as bonded within 1.22 times the sum of their covalent radii plus 0.1 Å, and hollows of different stacking aren't told apart. Wavenumbers are with the slab held still, so by the reduced mass the stretch of a bond to one of its atoms is too low, by up to about half where that atom is much the lighter. The layer is held still too, so the stretch of a heavy atom's bond to one of its light atoms can be several times too low. The layer's copies are spectators, and whatever the equation names is added to them. Every structure has that same count, which stay whole on the slab but are arranged anew, and its energy is taken against the layer alone, as its own search arranged it, which needn't be the lowest way. What is added can squeeze the spectators into the rest of a small cell, which can cost more than on a wide face at this coverage. Only a metal atom that is added, bare or in a complex, may bond to spectators, and not if one of its ligands is their like. Any other bond to one counts as another species, and so as another step. Whether such a layer would form, or last at a process's temperature, isn't tested here. Each reactant and product is at its lowest found, in a cell of its own with the whole layer. But Sc(MeCp)3* was sought by landing the free molecule, so a lower form may lie behind a barrier. A path may pass through such a form, and the values still count from the given one.", "the_layer_alone_in_rev-vdW-DF2": {"copies_by_their_bonds": {"H to 2 Al and 1 Sc": 14}}, "search": "The learned potential PET-MAD began 64 scans, tried tops in 176 further arrangements of the spectators, and refined the lowest. DFT tried 3 of its lowest paths, and a lower one may exist. Moves between sites, of the spectators too, are taken to be faster than the step.", "known_errors": ["Against 15 barriers of small molecules on Ru, Rh, Ir and NiAl, derived from measurements (three are those of functionals that match molecular beams, one of them RPBE), the mean absolute error was 0.41 eV (46% of the mean size) in rev-vdW-DF2, 0.50 (55%) in r²SCAN+rVV10, 0.35 (39%) in optB88-vdW and 0.16 (18%) in RPBE. On average rev-vdW-DF2 put the 7 from the gas 0.56 eV (77%) too low, the 5 splittings on the surface 0.29 eV (31%) too low and the 3 recombinations 0.28 eV (22%) too high. In rev-vdW-DF2, 29 differences between them of over 0.2 eV (0.87 on average) were 58% off, and 86% had the right sign. So rev-vdW-DF2 missed our pass mark (0.2 eV and 25%, with differences under 50% off and 85% right in sign). RPBE met it. Trends between faces are barely tested. No measured case had a halogen, a precursor or a large ligand, or was on Mo or a silicide.", "In all 26 whole reactions that were checked against tabulated enthalpies (of metal halides, carbonyls and RuO₄), all four methods put the way from the gaseous precursor to the film too far uphill, by a mean 1.6 to 1.9 eV a molecule (47% to 57% of the mean size). Their spread doesn't show this error, and how it's shared among the steps is unknown.", "That check is of clean faces. Among spectators only two values were checked, water's binding among O on Ru and CO's barrier to burning among O on Rh (with 0.44 of a layer, against the measured 0.5), and the mean absolute error was 0.18 eV (20% of the mean size) in rev-vdW-DF2, 0.33 (37%) in r²SCAN+rVV10, 0.18 (21%) in optB88-vdW and 0.27 (30%) in RPBE. These are too few for a pass.", "A lower arrangement may exist. A fragment that is no step's reactant has seldom had such a start.", "Of 161 random states and tops on covered faces, a search twice as long from another seed found one lower by over 0.1 eV for 29 (18%), by 1.12 eV at most, and only a higher one for 25. It found one for 1 of the 2 that had none.", "In 14 random cases with no spin in the narrower cells, VASP's r²SCAN+rVV10 gave the saddles' heights over their two ends within 0.008 eV of this program's on average (1.0% of their mean size), and 0.04 eV at worst."], "outcome": "On the lowest proposed path DFT couldn't converge this step's saddle, so the barrier is only an estimate, which may be too high or too low. The top is no stationary point: DFT relaxed it with its reacting coordinates held where PET-MAD's path was highest, and with springs on any other bond within the adsorbate that was about to part. Its distances from the slab were held too, as a first relaxation slid away from that point or was otherwise unsound. ", "top_above_the_reactants_eV": {"clean": {"rev-vdW-DF2": 1.32, "r²SCAN+rVV10": 1.41, "optB88-vdW": 1.37, "RPBE": 1.44}}, "in_rev-vdW-DF2": {"apart": {"Sc(MeCp)3*": "C to 1 Sc (×5)", "H*": "H to 2 Al and 1 Sc"}, "at_the_top": {"bonds_to_the_slab_Å": {"C20–Sc(s)": [2.67], "C22–Sc(s)": [2.49], "C24–Sc(s)": [2.76], "H41–Sc(s)": [2.13]}, "own_bonds_Å": {"Sc1–C6": 2.52, "C2–C6": 1.5, "Sc1–C7": 2.46, "C6–C7": 1.42, "Sc1–C9": 2.44, "C7–C9": 1.42, "Sc1–C11": 2.45, "C9–C11": 1.42, "Sc1–C13": 2.49, "C6–C13": 1.42, "C11–C13": 1.42, "C15–C19": 1.49, "C19–C20": 1.47, "C20–C22": 1.47, "Sc1–C24": 2.59, "C22–C24": 1.43, "Sc1–C26": 2.63, "C19–C26": 1.39, "C24–C26": 1.45, "Sc1–C32": 2.49, "C28–C32": 1.5, "Sc1–C33": 2.44, "C32–C33": 1.42, "Sc1–C35": 2.44, "C33–C35": 1.42, "Sc1–C37": 2.44, "C35–C37": 1.42, "Sc1–C39": 2.48, "C32–C39": 1.42, "C37–C39": 1.42, "C20–H41": 1.32}, "bader_charge_e": -0.33, "bader_charges_e": {"Sc1": 1.66, "C2": 0.0, "C6": -0.12, "C7": -0.16, "C9": -0.15, "C11": -0.17, "C13": -0.16, "C15": 0.02, "C19": -0.04, "C20": -0.1, "C22": -0.21, "C24": -0.29, "C26": -0.21, "C28": 0.04, "C32": -0.12, "C33": -0.17, "C35": -0.14, "C37": -0.17, "C39": -0.14}, "work_function_eV": {"the_layer_alone": 4.2, "with_it": 3.15}, "wavenumbers_cm-1": "608i 21 31 35 39 44 58 60 66 80 91 98 108 122 141 155 160 166 173 205 242 261 271 285 320 324 327 330 345 350 406 476 564 596 604 606 607 612 624 626 658 715 759 763 765 783 787 788 819 835 836 841 842 864 874 903 923 927 951 953 960 968 987 1008 1017 1019 1021 1024 1030 1037 1039 1055 1060 1070 1171 1206 1220 1222 1229 1231 1270 1313 1343 1344 1345 1351 1362 1370 1377 1382 1385 1394 1396 1409 1413 1423 1433 1449 1456 1481 1482 1486 2855 2898 2925 2927 2934 2982 2985 2993 3004 3025 3037 3095 3098 3116 3117 3123 3127 3144 3147 3152 3159", "to_the_nearest_spectators_Å": ["H17–H(l) 2.27", "H14–H(l) 2.35", "H4–H(l) 2.49"]}}, "notes": ["Some of the clean face's values are from a cell of another width."], "doubts": ["Some of these results are doubtful; see the notes after them."], "notes_on_the_results": {"doubts": ["Sc(MeCp)3*, with the layer, moves an atom of the slab by about 1.14 Å, so it doesn't simply lie on the face as that was cut.", "On the clean face, past the top the new bond has formed, but the products are still joined. DFT didn't follow the rest of the way, so the barrier may be too low."]}, "run_times": ["a search for a fragment's layers with the learned potential PET-MAD (160 atoms): 3,886 s on 16 vCPUs (AMD EPYC).", "anneals by molecular dynamics, and relaxations with a learned potential, and not DFT (126 atoms): 134 s on one shared H100.", "relaxations with a learned potential, and not DFT (126 atoms): 1 s on one shared H100.", "rev-vdW-DF2 relaxation of a slab in our DFT code, 5 runs (126 atoms): 63 to 118 s each on 16 vCPUs (AMD EPYC, Intel Xeon).", "rev-vdW-DF2 single point on a slab in our DFT code, with a search for lower electronic states, 4 runs (126 to 167 atoms): 56 to 371 s each on 16 vCPUs (AMD EPYC, Intel Xeon).", "a search for a fragment's poses with the learned potential PET-MAD (152 atoms): 3,182 s on 16 vCPUs (AMD EPYC).", "a search for a step's saddles with the learned potential PET-MAD, 2 runs (153 to 167 atoms): 5,271 to 10,995 s each on 16 vCPUs (AMD EPYC, Intel Xeon).", "a search for a fragment's poses among spectators with the learned potential PET-MAD (166 atoms): 808 s on 16 vCPUs (AMD EPYC).", "rev-vdW-DF2 search for a saddle and its ends in our DFT code, with the learned potential PET-MAD choosing the steps (167 atoms): 5,848 s on 16 vCPUs (Intel Xeon).", "r²SCAN+rVV10 single point on a slab in our DFT code, with a search for lower electronic states, 2 runs (126 to 167 atoms): 146 to 230 s each on 16 vCPUs (AMD EPYC, Intel Xeon).", "optB88-vdW single point on a slab in our DFT code, with a search for lower electronic states, 2 runs (126 to 167 atoms): 102 to 202 s each on 16 vCPUs (Intel Xeon).", "RPBE single point on a slab in our DFT code, with a search for lower electronic states, 2 runs (126 to 167 atoms): 51 to 53 s each on 16 vCPUs (Intel Xeon).", "rev-vdW-DF2 relaxation of a held top in our DFT code, with the learned potential PET-MAD choosing the steps (167 atoms): 129 s on 16 vCPUs (AMD EPYC).", "rev-vdW-DF2 force constants of an adsorbate by finite differences in our DFT code, 7 runs (167 atoms): 941 to 3,593 s each on 16 vCPUs (AMD EPYC, Intel Xeon)."]}